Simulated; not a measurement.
{"formula": "BaLa2PtO5", "space_group": "P4/mbm", "property": "doping limits", "method": {"name": "r²SCAN supercells of the charged native defects, at one k-point, corrected for their size, and set against HSE06's band edges", "program": "VASP 6.6.1, with our DFT code for the band edges and the permittivity, and pydefect 0.10.1 for the correction", "known_error": "Where two crystals' limits differed by 0.75 eV or more, the one with the lower value had reached the higher measured carrier density in 26 of 26 p-type pairs, mostly against three oxides, and 36 of 47 n-type ones, and in wide gaps the limits can be too hopeful by 0.7 eV or more."}, "notes": ["The limits are from vacancies of Ba, La, Pt and O; interstitial Ba, La, Pt and O; the antisites O on Ba, O on La, O on Pt, Ba on O, La on O, La on Ba, La on Pt, Pt on O, Pt on Ba, Pt on La and Ba on La. Net charges are in brackets, with any spin. With its electrons paired, each is taken at its usual charges, or, if it has none, at growing charges of both signs, up to one that is too great for it, and beyond 4 only as far as its ions' full charges lead. Unpaired electrons are tried where one of those states has a level for them. A listed state needn't be the defect's stable one anywhere in the gap, and at a high charge may include carriers that the host traps beside it. The supercell has 72 atoms, and its images lie 11.4 Å apart. There, at one mean-value k-point, away from Γ, VASP relaxed 122 defect structures with PBEsol, and then, with r²SCAN, each defect's best at each charge that it held. A relaxation stops, often at its first step in the second functional, once it is predicted to gain under 4 meV more in the first or 8 meV in the second, and that gain is counted. One that runs out of steps may have up to 50 meV left. The size correction (after Kumagai and Oba) uses a static permittivity of 27 to 31 by axis.", "A limit is the Fermi level at which the first of these native defects costs nothing, and says nothing of whether a dopant dissolves or is shallow.", "The remaining notes are on the crystal's structure and ground state.", "In our tests on compounds of Rh, Ir, Pd, Pt or Au with oxygen or a halogen, the gap in r²SCAN was typically 30 to 50% narrower than HSE06's, which may itself be too wide.", "With spin–orbit coupling a gap in r²SCAN is usually too narrow, so it needn't be nearer the real one than the gap without."], "caution": "Some of these results are doubtful; see the notes after them.", "values": {"host_band_gap_eV": 3.67, "p_type_limit_above_valence_band_eV": 0.1, "n_type_limit_below_conduction_band_eV": 1.72, "growth_for_these_limits": "the best for each doping", "are_only_lower_bounds": true}, "structure": {"cell": {"a": 6.908, "c": 5.945}, "sites": [["Ba", "2a", 0, 0, 0], ["La", "4h", 0.1753, 0.6753, 0.5], ["Pt", "2d", 0, 0.5, 0], ["O", "2b", 0, 0, 0.5], ["O", "8k", 0.3586, 0.8586, 0.2464]], "relaxed_in": "r²SCAN", "starting_structure": "a measured one from the Crystallography Open Database"}, "ground_state": {"method": "r²SCAN", "program": "our DFT code", "energy_above_hull_meV_per_atom": 0, "magnetic_order": "none"}, "notes_on_the_results": {"notes": ["Aligned by the mean electrostatic potential, HSE06's valence-band top lies 0.78 eV below r²SCAN's, and its conduction-band bottom 0.19 eV above r²SCAN's, whose gap is 2.70 eV with the supercell's settings. These values leave out spin–orbit coupling, which narrows the ground state's gap by 0.14 eV. In compounds of Pt, HSE06's gap may err either way, and the limits with it, which we haven't checked. The chemical potentials are bounded by the crystal's competing phases, calculated in our DFT code with r²SCAN at 0 K, and by O₂ at 1000 K and 1 bar, with free energies from CODATA and the NIST-JANAF tables. Any lower form of its own formula is ignored.", "p-type limit: 0.10 eV, counted from the valence-band top into the gap. With the Fermi level there, the O vacancy (2+) costs nothing. By HSE06's edges that is too near the edge to tell whether p-type doping is hindered. This is in the growth that favours p-type doping most, with chemical potentials, counted from the elements at 0 K, of −4.64 eV for Ba, −7.56 eV for La, −0.87 eV for Pt and −1.10 eV for O, in equilibrium with O₂ gas at 1000 K and 1 bar, solid Ba₄PtO₆ from the Materials Project and solid La₂O₃ from the Materials Project.", "In that growth, with the Fermi level at the valence-band top, the formation energies, in the order in which the donors would pin it, are −0.20 eV for the O vacancy (2+), 0.50 eV for La on Ba (+), 6.35 eV for La on O (5+), 5.40 eV for Ba on O (4+), 1.50 eV for La on Pt (+), 6.35 eV for La on O (4+, spin 1/2), 5.19 eV for interstitial La (3+), 3.77 eV for interstitial Pt (2+), 6.49 eV for Ba on O (3+, spin 1/2), 2.17 eV for the O vacancy (+, spin 1/2), 4.44 eV for Pt on Ba (2+), 4.60 eV for Pt on O (2+), 6.97 eV for La on O (3+), 2.34 eV for Pt on La (+), 5.49 eV for interstitial Ba (2+), 7.63 eV for Ba on O (2+), 7.82 eV for interstitial La (2+, spin 1/2), 4.21 eV for interstitial Pt (+, spin 1/2), 9.65 eV for La on O (2+, spin 1/2), 4.94 eV for Pt on O (+, spin 1/2), 8.78 eV for interstitial Ba (+, spin 1/2) and 12.89 eV for La on O (+, spin 1). Around the O vacancy (2+), its 4 nearest La (at first 2.55 Å away) move about 0.15 Å outwards, its 2 nearest Ba (at first 2.97 Å away) move about 0.15 Å outwards, and its 8 nearest O (at first 3.06 Å away) move about 0.15 Å inwards.", "n-type limit: 1.72 eV, counted from the conduction-band bottom into the gap. With the Fermi level there, the La vacancy (3−) and Ba on La (−) cost nothing. This is in the growth that favours n-type doping most, with chemical potentials, counted from the elements at 0 K, of −3.83 eV for Ba, −6.29 eV for La, 0.00 eV for Pt and −1.94 eV for O, in equilibrium with elemental Pt and solid La₂O₃ from the Materials Project.", "In that growth, with the Fermi level at the conduction-band bottom, the formation energies, in the order in which the acceptors would pin it, are −5.15 eV for the La vacancy (3−), −1.72 eV for Ba on La (−), −2.80 eV for the Pt vacancy (2−), −2.75 eV for the Ba vacancy (2−), −4.83 eV for O on Pt (4−), −4.96 eV for O on La (5−), −3.60 eV for O on Ba (4−), −2.63 eV for O on Pt (3−, spin 1/2), −3.50 eV for O on La (4−, spin 1/2), −2.51 eV for O on Ba (3−, spin 1/2), −2.02 eV for O on La (3−), −1.33 eV for interstitial O (2−), −0.47 eV for O on Pt (2−), −0.33 eV for Pt on La (2−, spin 1/2), −0.28 eV for O on Ba (2−), 0.02 eV for interstitial O (−, spin 1/2), 2.54 eV for Pt on O (4−), 3.34 eV for Pt on O (3−, spin 1/2), 2.82 eV for Pt on O (2−), 1.46 eV for Pt on La (−), 3.25 eV for Pt on O (−, spin 1/2), 11.88 eV for La on O (3−), 12.12 eV for La on O (2−, spin 1/2), 12.63 eV for Ba on O (2−), 12.40 eV for Ba on O (−, spin 1/2) and 13.51 eV for La on O (−). Where a defect costs more at a greater charge, by these energies it never takes that charge with the Fermi level in the gap. For a lower form of Ba on O (2−), Ba on O (4−), a lower form of La on O (−) and a lower form of La on O (3−) there is only a rough estimate from PBEsol, by which each would pin the Fermi level later. Around the La vacancy (3−), its 8 nearest O (at first 2.34 to 2.67 Å away) move about 0.2 Å outwards.", "Interstitial Pt (4+), interstitial Pt (3+), O on Ba (2+), O on Ba (+), O on La (+), O on Pt (2+), O on Pt (+), Pt on O (4+), Pt on O (3+), Pt on Ba (+), the Ba vacancy (−), the La vacancy (2−), O on La (−) and O on La (2−) are left out, since each doesn't hold that charge here, and takes electrons from the valence band or from distant atoms. Whether a defect holds a charge was tested only in PBEsol or r²SCAN, so a state that is left out might be held with the Fermi level between r²SCAN's band edge and HSE06's. The p-type limit lies beyond r²SCAN's own band edge, so such a state could pin the Fermi level sooner. One of the runs for each of O on Ba (2+) and O on Ba (4−) gave no usable energy, so a cheaper form may have been missed. A hole or an electron in a wide orbital that is made of a band's own states is taken to move with that band's edge from r²SCAN to HSE06. The formation energies above include that change, which is 0.19 eV for interstitial Ba (+, spin 1/2), 0.77 eV for Ba on O (2−) and 0.39 eV for Ba on O (−, spin 1/2).", "A self-trapped hole in the perfect crystal, which isn't counted here, costs nothing with the Fermi level 0.37 eV above the valence-band top, so by this method it pins the Fermi level there first."]}, "run_times": {"this_property": ["Our DFT code, r²SCAN single point (18 atoms, 36 k-points): 10 s on 4 vCPUs (AMD EPYC).", "Our DFT code, HSE06 single point with band energies (18 atoms, 36 k-points, bands at 4 k-points): 2.1 min on 16 vCPUs (AMD EPYC).", "Our DFT code, r²SCAN single point with band energies (18 atoms, 5×5×5 k-mesh, bands at 4 k-points): 15 s on 4 vCPUs (AMD EPYC).", "Our DFT code, r²SCAN DFPT Γ-point phonons, permittivity and Born charges with their ground state (18 atoms, 36 k-points, further k-points of its own for the field's response): 43 s on 16 vCPUs (AMD EPYC).", "pydefect, finite-size charge corrections, 169 runs: 2 to 4 s each on 4 vCPUs, summing to 6.7 min.", "Its runs, timed or not, include those on the perfect crystal, and any on an element, but not those behind its hull of competing phases."]}}